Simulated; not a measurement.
{"formula": "SnAs2", "space_group": "Pa-3", "property": "Bader charges", "method": {"name": "r²SCAN+rVV10, with Bader's analysis of the density", "program": "our DFT code", "known_error": "In our tests on over 100 crystals, our DFT code's and VASP's mean charges of an element differed by 0.01 e in the median, and by about 0.3 e at most, in perchlorates, where our DFT code's match a calculation with all the electrons."}, "notes": ["A Bader charge is not an oxidation state: in a salt it's usually smaller, and in an alloy it also counts how the atoms share the space.", "Our own script averages the atoms' charges, and gives any maximum of the density on a bond between two like atoms of a non-metal or metalloid to those atoms.", "Electrons between the atoms, as in an electride, count as an atom's unless the density has a maximum there.", "The values leave out spin–orbit coupling."], "values": {"mean_charges_e": {"Sn": 0.9, "As": -0.45}, "mean_basin_volumes_Å3": {"Sn": 20.3, "As": 25.6}}, "structure": {"cell": {"a": 6.589}, "sites": [["Sn", "4a", 0, 0, 0], ["As", "8c", 0.3953, 0.3953, 0.3953]], "relaxed_in": "r²SCAN+rVV10", "starting_structure": "a calculated one, made by putting other elements into a structure from the Materials Project or the Crystallography Open Database and relaxing it with the learned potential PET-OMat"}, "ground_state": {"method": "r²SCAN+rVV10", "program": "our DFT code", "energy_above_hull_meV_per_atom": 23, "magnetic_order": "none"}, "notes_on_the_results": {"notes": ["The remaining notes are on the crystal's structure and ground state.", "Another structure of this formula, one built by analogy with a form of GeAs₂, in space group Pbam, lies 5 meV per atom below the crystal."]}, "run_times": {"this_property": ["Our DFT code, r²SCAN+rVV10 single point with Bader charges (12 atoms, 432 k-points): 13 s on 16 vCPUs (AMD EPYC)."]}}